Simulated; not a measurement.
{"formula": "Ni2RhCu", "space_group": "I4/mmm", "property": "magnetic moments under pressure", "method": {"name": "r²SCAN, from cells of slightly less and more volume with the shape and atoms relaxed, at 0 K", "program": "dft", "known_error": "In our tests of r²SCAN on three strongly magnetic metals, the net moment's fall with pressure was within 12% of the measured one in two of them, but three times too small in YFe₂, and in 29 crystals whose d ln m/d ln V was 1 or more, another meta-GGA found no magnetic order in half, and typically differed by a factor of two in the rest."}, "notes": ["The remaining notes are on the crystal's structure and ground state.", "r²SCAN can give a metal moments that are too large, or that the real one lacks, and can choose the wrong order."], "caution": "The crystal's structure or ground state is in some doubt; see the notes after the results.", "values": {"log_moment_slope_with_log_volume": 1.15, "hydrostatic_bulk_modulus_GPa": 212}, "structure": {"cell": {"a": 3.598, "c": 7.221}, "sites": [["Ni", "4d", 0, 0.5, 0.25], ["Rh", "2a", 0, 0, 0], ["Cu", "2b", 0, 0, 0.5]], "relaxed_in": "r²SCAN", "starting_structure": "a calculated one from the Alexandria database"}, "ground_state": {"method": "r²SCAN", "program": "dft", "energy_above_hull_meV_per_atom": 39, "magnetic_order": "ferromagnetic"}, "notes_on_the_results": {"notes": ["With 2% less and more volume (steps of 0.02 in ln V), and the shape and atoms relaxed, in the same magnetic order, the pressure changes by +4.45 and −4.01 GPa, which is a bulk modulus of 212 GPa. Each 1% of volume changes a by 0.34% and c by 0.31%.", "The integral of the spin density's size, which is 0.69 μB per atom, changes by −2.20% when squeezed and by +2.38% when stretched, so d ln m/d ln V is 1.15. The net moment changes by −0.045 and +0.049 μB per formula unit.", "The remaining notes are on the crystal's structure and ground state.", "The ground state leaves out spin–orbit coupling, which is strong on Rh, and can change or remove the moments, and with them the order and any gap."]}, "run_times": {"this_property": ["r²SCAN relaxation in a fixed cell, 5 runs (4 atoms, 4,500 k-points, spin-polarised, 1 step): 8 to 17 s each on 16 vCPUs, summing to 65 s."]}}